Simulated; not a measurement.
{"title": "H(g) + F* → HF(g), at a surface Si atom on F-covered Si(111)", "sort": "abstraction by a radical", "process": "epitaxy on Si from the vapour, or its doping, pretreatment or contamination", "equation": "H(g) + F* → HF(g)", "surface": "F-covered Si(111): unreconstructed. Each dangling bond bears F. The site is a surface Si atom. In the equation, * marks a group on the surface.", "molecules": ["atomic hydrogen"], "series": [{"series": "abstraction by a radical, as the face changes (reaction: H(g) + F* → HF(g); crystal: Si; cover of the other sites: F; at a surface Si atom)", "what_changes": "the face", "here": "(111)"}, {"series": "abstraction by a radical, as the crystal changes (reaction: H(g) + F* → HF(g); face: (111); cover of the other sites: F)", "what_changes": "the crystal", "here": "Si, at a surface Si atom"}], "method": {"slab": "The slab has 8 atomic layers, and was built at the bulk's r²SCAN+rVV10 lattice constants. Its lowest two layers are held, as is the underside's ending of H. The top's reconstruction and cover were chosen, and weren't tested against others. For this record DFT relaxed all but the 27 held atoms of the slab's 90 (Si₇₂H₉F₉), in a periodic cell of 11.53 by 11.53 Å at 120° (1.15 nm²) that is 27.5 Å high.", "dft": "Plane-wave PAW DFT in our DFT code, with a cutoff of 570 eV (around which the plane waves fade out), a 2×2 mesh of k-points shifted from Γ by 0.5 and 0.5 of a step, Gaussian smearing of 0.02 eV and a dipole correction. Each gas is one molecule in a box, at the same cutoff. Structures were converged on r²SCAN+rVV10's own forces, to 0.03 eV/Å unless a doubt says otherwise, by our optimiser, in which a learned potential only chooses the next point. Each energy is then a single point with a search for lower electronic states, magnetic ones included. The values in HSE06-D3(BJ), rev-vdW-DF2 and RPBE are such single points on r²SCAN+rVV10's structures, and not those methods' own minima or saddles. RPBE has no dispersion term, so can put a state that dispersion binds, as it does a large adsorbed molecule, far too high.", "search": "The radical was set down by rule at the most open site, and the path was sought in DFT from there. That came after searches with a learned potential had given no path. Each saddle has a negative curvature in DFT, and was followed down on both sides. Another path, or another reaction altogether, may exist.", "clusters": "A value “on a cluster” is the slab's in HSE06-D3(BJ), plus the named method's less HSE06-D3(BJ)'s on H10FSi4, which is cut from each structure around the reacting atoms, with H on its 9 cut bonds. A gas is its own cluster. Those runs are our DFT code's, all-electron and scalar-relativistic, with the functionals in x2c-TZVPPall with added diffuse functions, and with no counterpoise correction. CCSD(T) is on restricted Hartree–Fock orbitals, with a frozen core and frozen natural orbitals, in x2c-TZVPPall, and MP2 adds the step to x2c-QZVPPall with diffuse functions, without extrapolating. Whatever the cluster leaves out, such as most of a molecule's binding by dispersion, stays the hybrid's. As a test of the cut, the change from r²SCAN+rVV10 to HSE06-D3(BJ) in the barrier differs by 0.00 eV between cluster and slab, or 0% of that value.", "zero_point_terms": "They are harmonic, from the vibrations of 6 atoms at and around the reacting bonds, with all the others held. Each is for r²SCAN+rVV10's own states, and needn't suit a method whose value is between others.", "warnings": "The optimiser's points go through the program's interface for dynamics, which can warn of a trajectory's energy whenever the search jumps to an unrelated structure. A real change of electronic state at a given structure shows against its single point, and is then listed as a doubt."}, "known_errors": ["This sort of step missed our check against measurements. Against 3 measured activation energies for an H atom to take hydrogen from silicon or diamond, with zero-point terms added and the lowest of our mechanisms for each, r²SCAN+rVV10 was off by 0.15 eV on average (131% of their mean size), and too low in each. Most of that error is diamond's, as silicon has almost no barrier.", "On our structures, mostly of non-metals, VASP's single points repeated 133 of r²SCAN+rVV10's barriers to 0.008 eV on average (1% of their mean size), and 159 reaction energies to 0.012 eV (1%). A finer k-mesh moved such values by under 0.01 eV on average (under 1%), and by 0.17 eV at most.", "Energies are electronic ones, extrapolated to no smearing, with no zero-point, thermal or entropy terms and no spin–orbit coupling. They hold for this slab and coverage, and the slab's size wasn't varied for this case."], "reacting_bonds": {"site_and_mechanism": "the radical bonds to the F atom", "bonds_to_form": ["H91–F89"], "bonds_to_break": ["Si5–F89"]}, "outcome": "One saddle was found on the path.", "values": [{"quantity": "barrier", "definition": "The energy of the saddle less that of the path's start.", "eV": {"r²SCAN+rVV10": 0.88, "CCSD(T) on a cluster": 1.26, "HSE06-D3(BJ)": 0.99, "rev-vdW-DF2": 0.63, "RPBE": 0.72, "ωB97M-V on a cluster": 1.1}, "agreement": "The slab's 3 methods with dispersion span 0.36 eV, or 41% of r²SCAN+rVV10's value.", "zero_point_term_to_add_eV": {"r²SCAN+rVV10": -0.05}}, {"quantity": "saddle's energy from the gas", "definition": "The energy of the saddle less that of the reactants apart. It's negative where the saddle lies below the gas's level.", "eV": {"r²SCAN+rVV10": 0.83, "CCSD(T) on a cluster": 1.25, "HSE06-D3(BJ)": 0.97, "rev-vdW-DF2": 0.58, "RPBE": 0.78, "ωB97M-V on a cluster": 1.12}, "agreement": "The slab's 3 methods with dispersion agree on the sign, and span 0.39 eV, or 47% of r²SCAN+rVV10's value. RPBE, without dispersion, has the same sign as r²SCAN+rVV10.", "zero_point_term_to_add_eV": {"r²SCAN+rVV10": -0.02}}, {"quantity": "reverse barrier", "definition": "The energy of the saddle less that of the path's end.", "eV": {"r²SCAN+rVV10": 1.36, "CCSD(T) on a cluster": 1.76, "HSE06-D3(BJ)": 1.56, "rev-vdW-DF2": 1.22, "RPBE": 1.29, "ωB97M-V on a cluster": 1.58}, "agreement": "The slab's 3 methods with dispersion span 0.34 eV, or 25% of r²SCAN+rVV10's value.", "zero_point_term_to_add_eV": {"r²SCAN+rVV10": -0.25}}, {"quantity": "largest rise", "definition": "Each method's own largest rise from one state to a later one, between the reactants and the products, among the states that it calculated. In r²SCAN+rVV10 it's from the path's start to the saddle.", "eV": {"r²SCAN+rVV10": 0.88, "CCSD(T) on a cluster": 1.26, "HSE06-D3(BJ)": 0.99, "rev-vdW-DF2": 0.63, "RPBE": 0.78, "ωB97M-V on a cluster": 1.12}, "agreement": "The slab's 3 methods with dispersion span 0.36 eV, or 41% of r²SCAN+rVV10's value.", "zero_point_term_to_add_eV": {"r²SCAN+rVV10": -0.05}}, {"quantity": "adsorption energy", "definition": "The energy of the path's start less that of the reactants apart. It's negative where the gas binds, before it reacts. That state is only where the aimed path led.", "eV": {"r²SCAN+rVV10": -0.05, "CCSD(T) on a cluster": -0.01, "HSE06-D3(BJ)": -0.01, "rev-vdW-DF2": -0.05, "RPBE": 0.06, "ωB97M-V on a cluster": 0.02}, "agreement": "The slab's 3 methods with dispersion agree on the sign, and span 0.04 eV. RPBE, without dispersion, has the opposite sign to r²SCAN+rVV10.", "zero_point_term_to_add_eV": {"r²SCAN+rVV10": 0.03}}, {"quantity": "reaction energy", "definition": "The energy of the products apart less that of the reactants apart. It's negative where the step releases energy. The surface after was relaxed from this path's end, and may not be in its lowest form.", "eV": {"r²SCAN+rVV10": -0.24, "CCSD(T) on a cluster": -0.3, "HSE06-D3(BJ)": -0.35, "rev-vdW-DF2": -0.39, "RPBE": -0.48, "ωB97M-V on a cluster": -0.22}, "agreement": "The slab's 3 methods with dispersion agree on the sign, and span 0.15 eV, or 63% of r²SCAN+rVV10's value. RPBE, without dispersion, has the same sign as r²SCAN+rVV10.", "zero_point_term_to_add_eV": {"r²SCAN+rVV10": 0.18}}, {"quantity": "reaction energy before anything leaves", "definition": "The energy of the path's end less that of the reactants apart.", "eV": {"r²SCAN+rVV10": -0.53, "CCSD(T) on a cluster": -0.51, "HSE06-D3(BJ)": -0.59, "rev-vdW-DF2": -0.64, "RPBE": -0.5, "ωB97M-V on a cluster": -0.46}, "agreement": "The slab's 3 methods with dispersion agree on the sign, and span 0.11 eV, or 21% of r²SCAN+rVV10's value. RPBE, without dispersion, has the same sign as r²SCAN+rVV10.", "zero_point_term_to_add_eV": {"r²SCAN+rVV10": 0.23}}, {"quantity": "desorption energy of what leaves", "definition": "The energy of the products apart less that of the path's end. It includes the surface's relaxation afterwards, and no barrier to it was searched for.", "eV": {"r²SCAN+rVV10": 0.29, "CCSD(T) on a cluster": 0.21, "HSE06-D3(BJ)": 0.24, "rev-vdW-DF2": 0.25, "RPBE": 0.02, "ωB97M-V on a cluster": 0.25}, "agreement": "The slab's 3 methods with dispersion agree on the sign, and span 0.05 eV, or 17% of r²SCAN+rVV10's value.", "zero_point_term_to_add_eV": {"r²SCAN+rVV10": -0.06}}], "rate_constants": {"about": "log₁₀ of rates in s⁻¹ over one saddle at one site, by harmonic transition-state theory. Each takes its method's energies, and r²SCAN+rVV10's quantum vibrations of the atoms that the zero-point terms cover, with those under 50 cm⁻¹ raised to that. The spread is that of the methods with dispersion. It isn't the whole error, since tunnelling, other paths, anharmonic motion and the other atoms' entropy are left out. None is given where a barrier is too low for the theory, or from a molecule that the method binds by under 3kT. They haven't been checked against measurements, and aren't rates of growth or etching.", "tables": [{"of": "From the gas over the saddle. It's for a free site and an ideal gas at 1 Torr, and holds while adsorbed molecules mostly desorb again. None is given where they would mostly fill the site.", "rates": [{"celsius": 400, "log10_per_second": {"r²SCAN+rVV10": 0.9, "CCSD(T) on a cluster": -2.2, "HSE06-D3(BJ)": -0.2, "rev-vdW-DF2": 2.8, "RPBE": 1.3, "ωB97M-V on a cluster": -1.2}, "spread_in_decades": 5.0}, {"celsius": 600, "log10_per_second": {"r²SCAN+rVV10": 2.4, "CCSD(T) on a cluster": 0.0, "HSE06-D3(BJ)": 1.6, "rev-vdW-DF2": 3.9, "RPBE": 2.7, "ωB97M-V on a cluster": 0.7}, "spread_in_decades": 3.9}, {"celsius": 800, "log10_per_second": {"r²SCAN+rVV10": 3.3, "CCSD(T) on a cluster": 1.3, "HSE06-D3(BJ)": 2.7, "rev-vdW-DF2": 4.5, "RPBE": 3.6, "ωB97M-V on a cluster": 2.0}, "spread_in_decades": 3.2}, {"celsius": 1000, "log10_per_second": {"r²SCAN+rVV10": 4.0, "CCSD(T) on a cluster": 2.3, "HSE06-D3(BJ)": 3.4, "rev-vdW-DF2": 5.0, "RPBE": 4.2, "ωB97M-V on a cluster": 2.8}, "spread_in_decades": 2.7}]}, {"of": "Backwards from the path's end over the saddle. The molecule can desorb instead, so this doesn't rank gases by how readily they react.", "rates": [{"celsius": 400, "log10_per_second": {"r²SCAN+rVV10": 5.5, "CCSD(T) on a cluster": null, "HSE06-D3(BJ)": 4.0, "rev-vdW-DF2": 6.6, "RPBE": null, "ωB97M-V on a cluster": 3.8}}, {"celsius": 600, "log10_per_second": {"r²SCAN+rVV10": 7.6, "CCSD(T) on a cluster": null, "HSE06-D3(BJ)": null, "rev-vdW-DF2": null, "RPBE": null, "ωB97M-V on a cluster": null}}]}]}, "states": {"about": "All of these are r²SCAN+rVV10's, unless a key names another method. An atom's number is its place in the cell, and a bonded neighbour is any atom within about 1.3 times the sum of the covalent radii, which at a saddle can be a mere contact. Energies count from the surface before the step, with any arriving gas far away. An imaginary wavenumber is from DFT's curvature along a direction that the optimiser's model gave, so its size is a lower limit. Stiff vibrations are the harmonic ones above 1300 cm⁻¹, of the atoms around the reacting bonds alone. Bader's charges are left out where their basins were doubtful, and on a slab with covalent bonds between like atoms, where their signs can mislead. Löwdin's are on another scale, and are too positive by the electrons that their orbitals miss, as their mean shows. Atoms' moments are Hirshfeld's. A slab's gap and edges are those of the whole thin slab at its k-points, surface states and underside included, so they aren't the material's own. Those points omit Γ, so they can overstate even the slab's gap, and serve only to compare states. Where a molecule has no bound empty level, its LUMO is a state of its box. The dipole is the whole cell's, and is positive where its positive end is on top.", "in_order": [{"state": "the surface before the step", "is": "a minimum", "lengths_Å": {"Si5–F89": 1.6}, "bonded_neighbours_Å": {"Si5": "F89 1.60, Si18 2.34, Si14 2.34, Si17 2.35", "F89": "Si5 1.60"}, "loewdin_charges_e": {"Si5": 0.73, "F89": -0.46, "mean of all atoms": 0.05}, "gap_eV": {"r²SCAN+rVV10": 1.16, "HSE06-D3(BJ)": 1.59}, "band_edges_from_the_vacuum_eV": {"r²SCAN+rVV10": {"highest_filled": -6.79, "lowest_empty": -5.63}, "HSE06-D3(BJ)": {"highest_filled": -7.16, "lowest_empty": -5.58}}, "dipole_e_Å": -1.22}, {"state": "the arriving gas", "is": "an atom of H", "bonded_neighbours_Å": {"H91": "none"}, "loewdin_charges_e": {"H91": 0.0, "mean of all atoms": 0.0}, "moments_muB": {"molecule": 1.0, "H91": 1.0}}, {"state": "the path's start", "is": "a minimum", "energy_eV": -0.05, "lengths_Å": {"H91–F89": 2.79, "Si5–F89": 1.6}, "bonded_neighbours_Å": {"Si5": "F89 1.60, Si14 2.34, Si17 2.34, Si18 2.35", "F89": "Si5 1.60", "H91": "none"}, "loewdin_charges_e": {"Si5": 0.73, "F89": -0.46, "H91": 0.01, "mean of all atoms": 0.05}, "moments_muB": {"cell": 1.0, "H91": 0.92}, "gap_eV": {"r²SCAN+rVV10": 1.16, "HSE06-D3(BJ)": 1.59}, "dipole_e_Å": -1.21}, {"state": "the saddle", "is": "a saddle", "energy_eV": 0.83, "lengths_Å": {"H91–F89": 1.24, "Si5–F89": 1.8}, "angles_deg": {"Si5–F89–H91": 175}, "imaginary_wavenumber_per_cm": 1428, "bonded_neighbours_Å": {"Si5": "F89 1.80, Si14 2.33, Si18 2.33, Si17 2.33", "F89": "H91 1.24, Si5 1.80", "H91": "F89 1.24"}, "loewdin_charges_e": {"Si5": 0.45, "F89": -0.41, "H91": 0.22, "mean of all atoms": 0.05}, "moments_muB": {"cell": 1.0, "H91": 0.45, "Si5": 0.19, "F89": 0.11}, "gap_eV": {"r²SCAN+rVV10": 0.33, "HSE06-D3(BJ)": 0.54}, "dipole_e_Å": -1.01}, {"state": "the path's end", "is": "a minimum", "energy_eV": -0.53, "lengths_Å": {"H91–F89": 0.93, "Si5–F89": 2.94}, "stiff_vibrations_per_cm": [3887], "bonded_neighbours_Å": {"Si5": "Si14 2.32, Si18 2.32, Si17 2.33", "F89": "H91 0.93", "H91": "F89 0.93"}, "loewdin_charges_e": {"Si5": 0.12, "F89": -0.45, "H91": 0.51, "mean of all atoms": 0.04}, "moments_muB": {"cell": 1.0, "Si5": 0.57}, "gap_eV": {"r²SCAN+rVV10": 1.05, "HSE06-D3(BJ)": 1.39}, "dipole_e_Å": -1.05}, {"state": "the surface after the step", "is": "a minimum", "bonded_neighbours_Å": {"Si5": "Si14 2.33, Si18 2.33, Si17 2.33"}, "loewdin_charges_e": {"Si5": 0.08, "mean of all atoms": 0.05}, "moments_muB": {"cell": 1.0, "Si5": 0.6}, "gap_eV": {"r²SCAN+rVV10": 1.11, "HSE06-D3(BJ)": 1.51}, "band_edges_from_the_vacuum_eV": {"r²SCAN+rVV10": {"highest_filled": -6.61, "lowest_empty": -5.51}, "HSE06-D3(BJ)": {"highest_filled": -6.96, "lowest_empty": -5.45}}, "dipole_e_Å": -1.09}, {"state": "the leaving gas", "is": "a molecule of HF", "lengths_Å": {"H91–F89": 0.92}, "stiff_vibrations_per_cm": [4095], "bonded_neighbours_Å": {"F89": "H91 0.92", "H91": "F89 0.92"}, "loewdin_charges_e": {"F89": -0.46, "H91": 0.53, "mean of all atoms": 0.04}, "homo_lumo_gap_eV": {"r²SCAN+rVV10": 9.73, "HSE06-D3(BJ)": 10.74}}]}, "structures": {"about": "Positions in Å of the reacting groups and the atoms that hold them, with the vacuum along +z. The slab is periodic in its plane, so two bonded atoms may be printed a cell apart. The minima and saddles are r²SCAN+rVV10's.", "the path's start": "Si5 1.91 5.54 17.66; Si14 1.92 3.33 16.90; Si17 0.00 6.66 16.90; Si18 3.85 6.66 16.93; F89 1.88 5.52 19.27; H91 3.87 6.67 20.85", "the saddle": "Si5 1.93 5.55 17.63; Si14 1.93 3.33 16.90; Si17 0.01 6.65 16.90; Si18 3.84 6.65 16.90; F89 1.93 5.54 19.43; H91 2.05 5.53 20.66", "the path's end": "Si5 1.93 5.54 17.62; Si14 1.92 3.33 16.90; Si17 0.01 6.65 16.92; Si18 3.84 6.66 16.93; F89 1.70 7.11 20.10; H91 1.08 7.79 20.17"}, "run_times": ["relaxations with the learned potential PET-MAD and D3(BJ) (90 atoms): 34 s on 8 vCPUs (AMD EPYC).", "search for the step's paths with the learned potential PET-MAD and D3(BJ), 2 runs (91 atoms): 979 to 2,937 s each on 16 vCPUs (AMD EPYC).", "search for the lowest product with the learned potential PET-MAD and D3(BJ), 2 runs (91 atoms): 71 to 89 s each on 16 vCPUs (AMD EPYC, Intel Xeon).", "r²SCAN+rVV10 relaxation in our DFT code, with the learned potential PET-MAD choosing the steps, 4 runs (89 to 90 atoms): 38 to 410 s each on 16 vCPUs (AMD EPYC, Intel Xeon).", "r²SCAN+rVV10 single point in our DFT code, with a search for lower electronic states, 7 runs (89 to 91 atoms): 138 to 633 s each on 16 vCPUs (AMD EPYC, Intel Xeon).", "r²SCAN+rVV10 relaxation of a molecule in our DFT code, with the learned potential PET-MAD choosing the steps, 3 runs (1 to 2 atoms): 17 to 53 s each on 8 vCPUs (AMD EPYC, Intel Xeon).", "r²SCAN+rVV10 single point of a molecule in our DFT code, with a search for lower electronic states, 3 runs (1 to 2 atoms): 20 to 46 s each on 8 vCPUs (AMD EPYC, Intel Xeon).", "rev-vdW-DF2 single point of a molecule in our DFT code, with a search for lower electronic states, 3 runs (1 to 2 atoms): 12 to 23 s each on 8 vCPUs (AMD EPYC).", "RPBE single point of a molecule in our DFT code, with a search for lower electronic states, 3 runs (1 to 2 atoms): 6 to 25 s each on 8 vCPUs (AMD EPYC).", "HSE06-D3(BJ) single point of a molecule in our DFT code, with a search for lower electronic states, 3 runs (1 to 2 atoms): 12 to 21 s each on 8 vCPUs (AMD EPYC).", "rev-vdW-DF2 single point in our DFT code, with a search for lower electronic states, 3 runs (89 to 90 atoms): 97 to 106 s each on 16 vCPUs (AMD EPYC, Intel Xeon, Intel Xeon 6975P-C).", "RPBE single point in our DFT code, with a search for lower electronic states, 3 runs (89 to 90 atoms): 42 to 130 s each on 16 vCPUs (AMD EPYC, Intel Xeon).", "HSE06-D3(BJ) single point in our DFT code, with a search for lower electronic states, 3 runs (89 to 90 atoms): 543 to 862 s each on 16 vCPUs (AMD EPYC, Intel Xeon).", "r²SCAN+rVV10 force constants by finite differences in our DFT code, 7 runs (89 to 91 atoms): 321 to 2,246 s each on 16 vCPUs (AMD EPYC, Intel Xeon, Intel Xeon 6975P-C).", "r²SCAN+rVV10 force constants by finite differences in our DFT code, 3 runs (1 to 2 atoms): 30 to 40 s each on 8 vCPUs (AMD EPYC).", "r²SCAN+rVV10 search for saddles and their ends in our DFT code, with the learned potential PET-MAD choosing the steps (91 atoms): 2,492 s on 16 vCPUs (AMD EPYC).", "rev-vdW-DF2 single points on 4 structures in our DFT code, with a search for lower electronic states (91 atoms): 380 s on 16 vCPUs (AMD EPYC).", "RPBE single points on 4 structures in our DFT code, with a search for lower electronic states (91 atoms): 883 s on 16 vCPUs (Intel Xeon).", "HSE06-D3(BJ) single points on 4 structures in our DFT code, with a search for lower electronic states (91 atoms): 66 s on one H100.", "single points of a molecule or a capped cluster in HSE06-D3(BJ), ωB97M-V, r²SCAN+rVV10, in a triple-zeta basis, in our DFT code, 7 runs (1 to 15 atoms): 3 to 37 s each on 8 vCPUs (AMD EPYC, Intel Xeon).", "CCSD(T) of a molecule or a capped cluster in a triple-zeta basis, with MP2 in a quadruple-zeta one, in our DFT code, 7 runs (1 to 15 atoms): 2 to 274 s each on 8 vCPUs (AMD EPYC, Intel Xeon)."]}